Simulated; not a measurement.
{"formula": "ScAgAl", "space_group": "P-62m", "property": "orbital make-up of the electronic states", "method": {"name": "r²SCAN, with Löwdin's projections of the states", "program": "our DFT code", "known_error": "In our tests on 61 crystals, our DFT code and VASP agreed within 0.05 eV on a centre and 1 point on a share nine times in ten, but another choice of orbitals often changes a share by 10 to 60% of itself, and typically moves a centre by 0.1 eV, or by 0.3 for an early metal's d and 0.7 for a metal's p."}, "notes": ["Our DFT code projects the states on free atoms' orbitals, made orthogonal by Löwdin's method, and our own script averages over energy, so counts and shares are approximate.", "A shell's centre is the mean energy of the middle 80% of its filled states, over all its element's atoms, and its marks are the means around their 10% and 90% points. Its count includes its share of the bonds, so a formally empty shell has one too.", "Energies are from the Fermi level, and states are counted down to −12 eV, or −17 for Sc 3d and Al 3p. A shell may have gaps between its marks, so its centre is a mean and needn't be a level. Weight in a distant band can pull a mark far out, and the centre too.", "Densities of states are of both spins, and are converged to about 5%, except beside narrow peaks and in dips. Those at the Fermi level are averaged over about 0.1 eV, so beside a steep edge they take in its tail.", "The rest of the states lies in shells that aren't named, such as most elements' outer s, or in no orbital, as between the atoms. Most metals' empty p shells aren't projected on, so their neighbours' counts and shares take in part of that weight.", "The d shell of Sc is wide enough to take in part of the neighbours' states, so its weight in the filled states and at the Fermi level can be too high."], "caution": "The crystal's structure or ground state is in some doubt; see the notes after the results.", "values": {"filled_shells": {"Sc 3d": {"electrons_per_atom": 1.9, "centre_eV": -1.91, "lower_mark_eV": -5.8, "upper_mark_eV": -0.3}, "Ag 4d": {"electrons_per_atom": 9.7, "centre_eV": -5.86, "lower_mark_eV": -6.5, "upper_mark_eV": -5.1}, "Al 3p": {"electrons_per_atom": 2.6, "centre_eV": -2.75, "lower_mark_eV": -6.4, "upper_mark_eV": -0.7}}, "states_at_the_fermi_level_per_eV_per_atom": 0.33, "mean_states_per_eV_per_atom_in_ranges_from_the_fermi_level": {"−1.5 to 0 eV": 0.52, "−0.3 to 0 eV": 0.35, "0 to 0.3 eV": 0.47, "0 to 1.5 eV": 0.7}, "shares_at_the_fermi_level_percent": {"Sc 3d": 59, "Al 3p": 18, "Ag 4d": 5, "the rest": 18}, "states_at_the_fermi_level_per_eV_per_atom_of_its_element": {"Sc 3d": 0.58, "Ag 4d": 0.049, "Al 3p": 0.18}}, "structure": {"cell": {"a": 7.454, "c": 3.484}, "sites": [["Sc", "3f", 0.3942, 0, 0], ["Ag", "1a", 0, 0, 0], ["Ag", "2d", "1/3", "2/3", 0.5], ["Al", "3g", 0.7307, 0, 0.5]], "relaxed_in": "r²SCAN", "starting_structure": "a calculated one from the Open Quantum Materials Database"}, "ground_state": {"method": "r²SCAN", "program": "our DFT code", "energy_above_hull_meV_per_atom": 31, "magnetic_order": "none"}, "notes_on_the_results": {"notes": ["Within 1.5 eV of the Fermi level the density of states, per eV and atom and averaged over about 0.1 eV, is highest (1.11) at the upper end of that range. Within 1.5 eV of the Fermi level it is lowest (0.32) at −0.05 eV.", "The remaining notes are on the crystal's structure and ground state.", "Another structure of this formula, one from Alexandria in space group P-6m2, lies 8 meV per atom below the crystal."]}, "run_times": {"this_property": ["Our DFT code, r²SCAN single point with density of states (9 atoms, 360 k-points, 1,900-point k-mesh for the density of states): 30 s on 16 vCPUs (Intel Xeon)."]}}